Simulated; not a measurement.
{"formula": "SrMn2As2", "space_group": "I4/mmm", "property": "Bader charges", "method": {"name": "r²SCAN, with Bader's analysis of the density", "program": "our DFT code", "known_error": "In our tests on over 100 crystals, our DFT code's and VASP's mean charges of an element differed by 0.01 e in the median, and by about 0.3 e at most, in perchlorates, where our DFT code's match a calculation with all the electrons."}, "notes": ["A Bader charge is not an oxidation state: in a salt it's usually smaller, and in an alloy it also counts how the atoms share the space.", "Our own script averages the atoms' charges, and gives any maximum of the density on a bond between two like atoms of a non-metal or metalloid to those atoms.", "The remaining notes are on the crystal's structure and ground state.", "r²SCAN can choose the wrong magnetic order, or give one to a crystal that really has none."], "caution": "The crystal's structure or ground state is in some doubt; see the notes after the results.", "values": {"mean_charges_e": {"Sr": 1.49, "Mn": 0.74, "As": -1.49}, "mean_basin_volumes_Å3": {"Sr": 20.2, "Mn": 13.9, "As": 30.6}}, "structure": {"cell": {"a": 4.085, "c": 13.083}, "sites": [["Sr", "2a", 0, 0, 0], ["Mn", "4d", 0, 0.5, 0.25], ["As", "4e", 0, 0, 0.3651]], "relaxed_in": "r²SCAN", "starting_structure": "a calculated one from the Open Quantum Materials Database"}, "ground_state": {"method": "r²SCAN", "program": "our DFT code", "energy_above_hull_meV_per_atom": 0, "magnetic_order": "antiferromagnetic"}, "notes_on_the_results": {"notes": ["The remaining notes are on the crystal's structure and ground state.", "Without a U, the gap in r²SCAN of a compound with moments on an open d shell can be several times too narrow."]}, "run_times": {"this_property": ["Our DFT code, r²SCAN single point with Bader charges (5 atoms, 400 k-points, spin-polarised): 26 s on 4 vCPUs (AMD EPYC)."]}}